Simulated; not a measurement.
{"formula": "CaCo(CO3)2", "space_group": "R-3", "property": "refractive index and optical absorption", "method": {"name": "r²SCAN+U by independent particles, moved to HSE06's gap, without excitons, local fields, phonons or spin–orbit coupling", "program": "dft", "known_error": "We have no test on magnets, and in our tests on 54 other crystals with direct gaps over 1.2 eV, it missed the refractive index measured below the gap by 3% on average."}, "notes": ["In a magnet one shift for all transitions is crude, and those within an ion's own shell, which colour many such crystals, are missing.", "The onsets share the error of HSE06's gap. In our tests on 44 magnetic insulators of 3d metals, HSE06 missed the measured gap, mostly an edge of absorption, by 0.7 eV on average, and was usually too wide.", "The remaining notes are on the crystal's structure and ground state.", "In our tests on oxides, the gap in r²SCAN with a U missed measured ones by 0.5 eV on average, and was about as often too wide as too narrow.", "r²SCAN+U can choose the wrong magnetic order, or give one to a crystal that really has none."], "caution": "Some of these results are doubtful; see the notes after them.", "structure": {"cell": {"a": 4.83, "c": 15.932}, "sites": [["Ca", "3a", 0, 0, 0], ["Co", "3b", 0, 0, 0.5], ["C", "6c", 0, 0, 0.2423], ["O", "18f", 0.0244, 0.2775, 0.2434]], "relaxed_in": "r²SCAN+U (U = 2.3 eV on Co)", "starting_structure": "a calculated one from the Alexandria database"}, "values": {"refractive_index_at_long_wavelengths": 1.71, "electronic_permittivity": 2.92, "refractive_index_at_589_nm": 1.73, "refractive_index_at_589_nm_by_polarisation": {"across c": 1.79, "along c": 1.59}, "birefringence_at_long_wavelengths": 0.191, "birefringence_at_589_nm": 0.202, "abbe_number": 54, "onset_of_direct_absorption_at_1_per_μm_eV": 5.39, "onset_above_band_gap_eV": 0.71, "onset_of_direct_absorption_at_10_per_μm_eV": 6.77, "direct_absorption_at_589_nm_per_μm": 0, "efficiency_of_an_ideal_solar_cell_0.5_μm_thick_by_direct_absorption_percent": 0.0}, "ground_state": {"method": "r²SCAN+U", "program": "dft", "energy_above_hull_meV_per_atom": 3, "magnetic_order": "antiferromagnetic"}, "notes_on_the_results": {"notes": ["Every transition is moved up by 1.17 eV, which makes the least direct gap 4.76 eV, as in HSE06. The band gap in HSE06 is 4.68 eV, and without phonons nothing is absorbed between the two.", "The transition across r²SCAN+U's least direct gap is forbidden or nearly so: its Kane energy 2|p|²/m is under 0.01 eV. No transition at that point up to 3.0 eV higher has a mean Kane energy of 1 eV.", "Direct absorption that is under 1 per μm, but can still matter in a thick piece, begins at the least direct gap of 4.76 eV.", "Some polarisation reaches 1 per μm at 4.91 eV, and at 5.83 eV all of them do, a spread of 0.92 eV. By axis, it is first reached at 5.32 eV across c and 5.83 eV along c. In between, the strongest absorption falls back to 0.39 per μm, at 5.62 eV.", "Up to 12 eV, the mean ε₂, smoothed, has a peak of 3.1 at 9.0 eV.", "The order of its spins splits polarisations that the given structure makes alike, so the spread of the onsets is unsure, and the birefringence may owe something to that order."]}, "run_times": {"this_property": ["HSE06 single point with band energies (20 atoms, 24 k-points, bands at 6 k-points, spin-polarised): 52 s on 16 vCPUs (AMD EPYC).", "r²SCAN+U single point with independent-particle optics, 2 runs (20 atoms, 256 k-points, spin-polarised): 66 s (1 k-point for the optics, 52 empty bands) and 21 min (71 empty bands) on 16 vCPUs (AMD EPYC).", "Together these used 6.2 vCPU-hours."]}}